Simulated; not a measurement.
{"formula": "InNbF6", "space_group": "R-3", "property": "refractive index and optical absorption", "method": {"name": "r²SCAN by independent particles, moved to HSE06's gap, without excitons, local fields, phonons or spin–orbit coupling", "program": "dft", "known_error": "In our tests on 54 crystals with direct gaps over 1.2 eV, it missed the refractive index measured below the gap by 3% on average, while Abbe numbers were about a quarter too high, and absorption near the edge was often only half the measured."}, "notes": ["The onsets share the error of HSE06's gap. We have no test on such crystals, and in our tests on other compounds of early transition metals HSE06 was usually wider than the measured gap, mostly an edge of absorption, by 0.4 to 1.0 eV.", "Coordinates of k are in the reciprocal axes of the conventional cell.", "The remaining notes are on the crystal's structure and ground state.", "The gap of a halide in r²SCAN is typically 25 to 35% too narrow, by our tests."], "caution": "The crystal's structure or ground state is in some doubt; see the notes after the results.", "structure": {"cell": {"a": 5.365, "c": 18.197}, "sites": [["In", "3a", 0, 0, 0], ["Nb", "3b", 0, 0, 0.5], ["F", "18f", -0.0133, 0.2814, 0.5614]], "relaxed_in": "r²SCAN", "starting_structure": "a calculated one, made by putting other elements into a structure from the Materials Project or the Crystallography Open Database and relaxing it with the learned potential PET-OMat"}, "values": {"refractive_index_at_long_wavelengths": 1.66, "electronic_permittivity": 2.77, "refractive_index_at_589_nm": 1.71, "refractive_index_at_589_nm_by_polarisation": {"across c": 1.7, "along c": 1.73}, "birefringence_at_long_wavelengths": 0.021, "birefringence_at_589_nm": 0.024, "abbe_number": 18, "onset_of_direct_absorption_at_1_per_μm_eV": 3.81, "onset_above_band_gap_eV": 0.0, "onset_of_direct_absorption_at_10_per_μm_eV": 3.91, "direct_absorption_at_589_nm_per_μm": 0, "efficiency_of_an_ideal_solar_cell_0.5_μm_thick_by_direct_absorption_percent": 0.2}, "ground_state": {"method": "r²SCAN", "program": "dft", "energy_above_hull_meV_per_atom": 24, "magnetic_order": "none"}, "notes_on_the_results": {"notes": ["Every transition is moved up by 0.74 eV, which makes the least direct gap 3.81 eV, as in HSE06. That is also its band gap.", "The transition across r²SCAN's least direct gap, at the zone-boundary point k = (0.5, 0, 0.5), is weak: its Kane energy 2|p|²/m is 0.38 eV, as a mean over polarisations (0.21 across c and 0.72 along c). The first transition at that point whose mean Kane energy is 1 eV or more lies 1.62 eV higher. But absorption is strong just above that gap, so the transition across the least direct gap doesn't describe the edge.", "The polarisations' onsets lie close together: their spread, from where one reaches 1 per μm to where all do, is 0.01 eV.", "Up to 11 eV, the mean ε₂, smoothed, has peaks of 3.0 at 4.1 eV, 2.5 at 6.1 eV, 8.8 at 7.6 eV and 1.3 at 10.5 eV.", "The remaining notes are on the crystal's structure and ground state.", "The crystal's relaxation moved far from the starting structure.", "The crystal lies 24 meV per atom above another structure of this formula, one from our own calculations in space group P2/c."]}, "run_times": {"this_property": ["HSE06 single point with band energies (8 atoms, 36 k-points, bands at 4 k-points): 9 s on 16 vCPUs (AMD EPYC).", "r²SCAN single point with independent-particle optics, 2 runs (8 atoms, 128 k-points): 9 s (1 k-point for the optics, 20 empty bands) and 2.2 min (36 empty bands) on 4 vCPUs (Intel Xeon).", "Together these used 12 vCPU-minutes."]}}